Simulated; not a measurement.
{"formula": "RuSn2", "space_group": "I4/mcm", "property": "lattice thermal conductivity", "of": {"temperature_K": 300}, "method": {"name": "the phonons' Boltzmann equation with three-phonon, four-phonon and isotope scattering but none by electrons, and wave-like tunnelling between branches, on forces from r²SCAN", "program": "The DFT code, phono3py 4.13 and FourPhonon 1.3, with our own scripts for the force constants", "known_error": "In our test on six metals, against the lattice's part in published calculations that have the electrons' scattering, three came within 15% and three were about 2 to 4 times too high, and four carbides and nitrides that we checked for their high values were 4 to 9 times too high."}, "notes": ["The conductivity is a mean over directions, for the perfect lattice as it is at 0 K, whether or not that survives to this temperature.", "The force constants were fitted to the forces in 108 randomly displaced supercells, without the long-range forces of Born charges, which need a gap.", "In r²SCAN the crystal has no gap, or one of under 0.1 eV. Heat that electrons carry, which is most of a good metal's, is left out, and so is their scattering of phonons. In our test, InAs, InSb and black phosphorus, whose calculated gaps are under 0.1 eV, came within 13% of their measured conductivities. Cu, TiC and θ-TaN came within 15% of the lattice's part in published calculations that have that scattering, but W was 4 times as high. Al was about 2 to 3.5 times as high as published even without it. TiN, HfN, TaC and NbC, which were checked for their high values, were 4 to 9 times as high as published lattice parts.", "The strongest bonds set the cubic forces' share, which says little of a loosely held atom.", "The carriers' medians are weighted by the heat that each mode carries, and that of the free path needn't be the product of the other two. These medians follow whichever modes still carry the heat, so more scattering can raise them.", "Branches are counted from the lowest at each wavevector.", "The phonons' mesh has 1,782 wavevectors, and a listed mode's share of the heat is that of all its equivalent wavevectors together. The modes nearest Γ also stand for the longer waves that the mesh misses, so their shares, and those of the lowest frequencies, depend on the mesh.", "Tunnelling between branches is in the conductivity, and is left out of the shares of the heat and of the medians. Tunnelling isn't calculated again for any figure in grains, with one isotope or without four-phonon scattering.", "The grains' walls are taken to scatter every phonon.", "The heat capacity and the diffusivity too are the vibrations' alone.", "The supercells' electrons are smeared by 0.2 eV, which weakens any anomaly that comes from the Fermi surface.", "Wavevectors q are in the reciprocal axes of the conventional cell.", "The values leave out spin–orbit coupling."], "values": {"conductivity_W_per_m_K": 2.5, "conductivity_by_axis_W_per_m_K": {"a": 2.6, "b": 2.6, "c": 2.4}, "isotopically_pure_conductivity_W_per_m_K": 2.5, "conductivity_in_100_nm_grains_W_per_m_K": 1.9, "lattice_thermal_diffusivity_mm2_per_s": 1.2, "isochoric_heat_capacity_MJ_per_m3_K": 2.05, "heat_carriers": {"median_free_path_nm": 15, "median_speed_km_per_s": 2.3, "median_lifetime_ps": 6.1, "percent_of_heat_capacity_that_carries_half_the_heat": 1.1}, "frequency_below_which_heat_is_carried_cm-1": {"50%": 53, "90%": 134}, "percent_of_heat_by_frequency_cm-1": {"0 to 20": 9, "20 to 40": 30, "40 to 60": 16, "60 to 80": 13, "80 to 100": 11, "100 to 120": 6, "120 to 140": 6, "140 to 160": 5, "over 160": 3}, "percent_of_heat_by_branch": {"1": 23, "2": 17, "3": 29, "4": 4, "5": 5, "6": 2, "7 to 18": 19}, "modes_that_carry_the_most_heat": [{"branch": 1, "at": "q = (1/9, 0, 1/11)", "equivalent_wavevectors": 8, "frequency_cm-1": 19, "speed_km_per_s": 2.4, "lifetime_ps": 90, "percent_of_heat": 5.4}, {"branch": 3, "at": "q = (1/9, 0, 0)", "equivalent_wavevectors": 4, "frequency_cm-1": 29, "speed_km_per_s": 4.9, "lifetime_ps": 34, "percent_of_heat": 5.3}, {"branch": 3, "at": "q = (0, 0, 1/11)", "equivalent_wavevectors": 2, "frequency_cm-1": 24, "speed_km_per_s": 4.4, "lifetime_ps": 96, "percent_of_heat": 5.3}, {"branch": 3, "at": "q = (1/9, 0, 1/11)", "equivalent_wavevectors": 8, "frequency_cm-1": 37, "speed_km_per_s": 4.6, "lifetime_ps": 18, "percent_of_heat": 4.1}, {"branch": 2, "at": "q = (1/9, 1/9, 0)", "equivalent_wavevectors": 4, "frequency_cm-1": 22, "speed_km_per_s": 2.7, "lifetime_ps": 60, "percent_of_heat": 2.4}, {"branch": 3, "at": "q = (1/9, 1/9, 1/11)", "equivalent_wavevectors": 8, "frequency_cm-1": 46, "speed_km_per_s": 4.5, "lifetime_ps": 8.1, "percent_of_heat": 1.6}, {"branch": 1, "at": "q = (1/9, 0, 0)", "equivalent_wavevectors": 4, "frequency_cm-1": 15, "speed_km_per_s": 2.5, "lifetime_ps": 36, "percent_of_heat": 1.5}, {"branch": 2, "at": "q = (1/9, 1/9, 1/11)", "equivalent_wavevectors": 8, "frequency_cm-1": 25, "speed_km_per_s": 2.5, "lifetime_ps": 24, "percent_of_heat": 1.4}], "heat_capacity_weighted_anharmonic_linewidth_percent_of_frequency": 3.9, "cubic_forces_at_classical_thermal_displacements_percent_of_harmonic": 20, "four_phonon_percent_of_heat_carrying_phonons_scattering": 11, "tunnelling_percent_of_conductivity": 7}, "structure": {"cell": {"a": 6.381, "c": 5.768}, "sites": [["Ru", "4a", 0, 0, 0.25], ["Sn", "8h", 0.1634, 0.6634, 0]], "relaxed_in": "r²SCAN", "starting_structure": "a calculated one from the Materials Project"}, "ground_state": {"method": "r²SCAN", "program": "dft", "energy_above_hull_meV_per_atom": 68, "magnetic_order": "none"}, "notes_on_the_results": {"notes": ["The conductivity would be 14% higher without four-phonon scattering, and 1% lower in the relaxation-time approximation.", "Our own correction for the longest sound waves, which phono3py's mesh samples poorly, gives 11% of the conductivity.", "A separate calculation of its harmonic spectrum, by frozen waves, found no imaginary mode at its own wavevectors."]}, "run_times": {"this_property": ["Drawing of randomly displaced supercells: 1 s on 4 vCPUs (AMD EPYC).", "r²SCAN single point, 110 runs: from 18 s (18 atoms, 112 k-points) to 88 s (30 atoms, 84 k-points) on 16 vCPUs, summing to 69 min.", "r²SCAN single point, 2 runs (18 atoms, 45 k-points): 38 to 39 s each on 4 vCPUs (Intel Xeon).", "phono3py and FourPhonon, phonon Boltzmann transport with three-phonon scattering and randomly sampled four-phonon processes, after a fit of force constants to given forces (6 atoms, 1,782 three-phonon q-points): 3.1 min on 16 vCPUs (AMD EPYC).", "Together these used 19 vCPU-hours."]}}